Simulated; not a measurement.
{"formula": "C8H8N18O8", "space_group": "P-1", "property": "orbital make-up of the electronic states", "method": {"name": "r²SCAN+rVV10, with Löwdin's projections of the states", "program": "our DFT code", "known_error": "In our tests on 61 crystals, our DFT code and VASP agreed within 0.05 eV on a centre and 1 point on a share nine times in ten, but another choice of orbitals often changes a share by 10 to 60% of itself, and typically moves a centre by 0.1 eV, or by 0.3 for an early metal's d and 0.7 for a metal's p."}, "notes": ["Our DFT code projects the states on free atoms' orbitals, made orthogonal by Löwdin's method, and our own script averages over energy, so counts and shares are approximate.", "A shell's centre is the mean energy of the middle 80% of its filled states, over all its element's atoms, and its marks are the means around their 10% and 90% points. Its count includes its share of the bonds, so a formally empty shell has one too.", "Energies are from the valence-band top, and states are counted down to −12 eV. A shell may have gaps between its marks, so its centre is a mean and needn't be a level. Weight in a distant band can pull a mark far out, and the centre too.", "The shares of the highest filled and the lowest empty state are means over any states that are degenerate with them. Those within 0.3 eV can differ, since a flatter band nearby can outweigh that state.", "The rest of the states lies in shells that aren't named, such as most elements' outer s, or in no orbital, as between the atoms."], "caution": "Some of these results are doubtful; see the notes after them.", "values": {"filled_shells": {"C 2p": {"electrons_per_atom": 1.9, "centre_eV": -6.0, "lower_mark_eV": -10.2, "upper_mark_eV": -1.9}, "H 1s": {"electrons_per_atom": 0.5, "centre_eV": -8.32, "lower_mark_eV": -11.0, "upper_mark_eV": -5.8}, "O 2p": {"electrons_per_atom": 4.3, "centre_eV": -3.95, "lower_mark_eV": -8.8, "upper_mark_eV": -1.7}, "N 2p": {"electrons_per_atom": 3.2, "centre_eV": -5.71, "lower_mark_eV": -10.1, "upper_mark_eV": -1.6}}, "shares_within_0.3_eV_of_the_valence_band_top_percent": {"N 2p": 83, "C 2p": 11, "O 2p": 4, "the rest": 2}, "shares_within_0.3_eV_of_the_conduction_band_bottom_percent": {"N 2p": 49, "O 2p": 46, "C 2p": 3, "the rest": 3}, "shares_of_the_highest_filled_state_percent": {"N 2p": 83, "C 2p": 12, "O 2p": 4, "the rest": 2}, "shares_of_the_lowest_empty_state_percent": {"O 2p": 47, "N 2p": 47, "C 2p": 3, "the rest": 3}}, "structure": {"cell": {"a": 7.411, "b": 7.641, "c": 7.954, "alpha": 75.36, "beta": 76, "gamma": 74.8}, "sites": [["C", "2i", 0.0117, 0.4642, 0.4218], ["C", "2i", 0.1117, 0.3268, 0.2147], ["C", "2i", 0.2656, 0.9012, 0.5749], ["C", "2i", 0.3593, 0.7671, 0.3618], ["H", "2i", 0.0276, 0.0595, 0.6844], ["H", "2i", 0.2103, 0.9922, 0.8058], ["H", "2i", 0.2635, 0.4226, 0.6496], ["H", "2i", 0.4656, 0.2171, 0.3364], ["O", "2i", 0.1781, 0.1828, 0.9813], ["O", "2i", 0.2256, 0.761, 0.1346], ["O", "2i", 0.399, 0.1421, 0.1328], ["O", "2i", 0.5037, 0.5819, 0.1625], ["N", "2i", 0.0646, 0.5916, 0.8073], ["N", "2i", 0.1264, 0.5029, 0.6735], ["N", "2i", 0.1673, 0.3554, 0.3517], ["N", "2i", 0.167, 1.0058, 0.6913], ["N", "2i", 0.2068, 0.8808, 0.4352], ["N", "2i", 0.2381, 0.2092, 0.1006], ["N", "2i", 0.3639, 0.699, 0.2077], ["N", "2i", 0.4469, 0.8013, 0.5763], ["N", "2i", 0.4922, 0.2864, 0.5608]], "relaxed_in": "r²SCAN+rVV10", "starting_structure": "a measured one from the Crystallography Open Database"}, "ground_state": {"method": "r²SCAN+rVV10", "program": "our DFT code", "energy_above_hull_meV_per_atom": 479, "magnetic_order": "none"}, "notes_on_the_results": {"notes": ["What a shell has below the lowest energy that is counted, as in the 2s bands of N, O and F, is left out, so its count can be short. That limit may run through a band here, so the marks and centres of C 2p, H 1s and N 2p may depend on it.", "The remaining notes are on the crystal's structure and ground state.", "In our tests on crystals of molecules, so narrow a gap in r²SCAN+rVV10 was typically 25 to 40% narrower than HSE06's, which may itself be too narrow."]}, "run_times": {"this_property": ["Our DFT code, r²SCAN+rVV10 single point with density of states (42 atoms, 4×4×4 k-mesh, 8×8×8 k-mesh for the density of states): 1.8 min on 16 vCPUs (AMD EPYC)."]}}